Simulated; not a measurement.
{"formula": "BaSrCdAsP", "space_group": "Cmc2_1", "property": "spin–orbit splittings at the band edges", "method": {"name": "r²SCAN with spin–orbit coupling", "program": "dft", "known_error": "In our tests on 11 semiconductors with no atom heavier than tellurium, r²SCAN's split-off energies were typically 5% under the measured ones (in Carrier and Wei, arXiv:cond-mat/0403409), while its gaps are usually too narrow, and its spin splittings have had only one test against measurement (Sakano et al., arXiv:1205.3005)."}, "notes": ["The bands, and so the gap, were made self-consistent with spin–orbit coupling, with no atom moved."], "caution": "The crystal's structure or ground state is in some doubt; see the notes after the results.", "values": {"r²SCAN_gap_without_the_coupling_eV": 1.1, "r²SCAN_gap_with_the_coupling_eV": 1.08, "valence_top_at": "Γ", "conduction_bottom_at": "Γ", "valence_split_off_energy_eV": 0.15, "valence_spin_splitting_meV": 0, "valence_spin_splitting_coefficient_α_eV_Å": 0.13, "conduction_spin_splitting_meV": 0, "conduction_spin_splitting_coefficient_α_eV_Å": "under 0.05"}, "structure": {"cell": {"a": 4.463, "b": 17.225, "c": 7.605}, "sites": [["Ba", "4a", 0, 0.2066, 0], ["Sr", "4a", 0, 0.0335, 0.3388], ["Cd", "4a", 0, 0.4059, 0.1795], ["As", "4a", 0, 0.4394, 0.5451], ["P", "4a", 0, 0.1667, 0.5907]], "relaxed_in": "r²SCAN+rVV10", "starting_structure": "a calculated one from the Open Quantum Materials Database"}, "ground_state": {"method": "r²SCAN+rVV10", "program": "dft", "energy_above_hull_meV_per_atom": 0, "magnetic_order": "none"}, "notes_on_the_results": {"notes": ["Without the coupling, the valence edge at Γ has three levels within 265 meV. With it, the second pair of levels there lies 162 meV lower than the first, and the third 321 meV lower. That fits one threefold level which the crystal field has split, with a split-off energy of 151 meV, though the levels' orbitals weren't examined.", "Without the coupling, the conduction edge isn't a threefold level that lies clear of the other bands, so it gets no split-off energy.", "Spins at the valence edge: the band's two branches lie within 1 meV of each other. Near Γ they part by 2αk, with a linear coefficient α of 0.13 eV Å along [1 0 0], 0.06 along [0 1 0], and next to nothing at right angles to both. The spins mix Rashba's pattern with Dresselhaus's. Their component along any one axis makes up at most 88% of their squared length, with each direction of k weighted by its splitting squared. But the spin–orbit field that splits the branches keeps less to one axis than the spins do, since they follow it more fully along some axes than along others. The field's share, which is the largest α² over the sum of α² along α's three principal axes, is 85%, and counts as the overall share. Rashba's pattern makes up 18% of the spins' squared length, with the same weights.", "Spins at the conduction edge: the band's two branches lie within 1 meV of each other. Near Γ they have no splitting that is linear in k, or one with a coefficient under 0.05 eV Å. The fit gives about 0.044, which is too small to be resolved here.", "The remaining notes are on the crystal's structure and ground state.", "At its size, the gap in r²SCAN+rVV10 is typically 20 to 40% too narrow, by our tests, and can be under half the real one."]}, "run_times": {"this_property": ["r²SCAN single point, 2 runs (10 atoms): 19 s (45 k-points) and 46 s (160 k-points) on 4 vCPUs (Intel Xeon).", "r²SCAN single point with band energies, 2 runs (10 atoms, 45 k-points): 30 s (bands at 4 k-points) and 50 s (bands at 62 k-points) on 4 vCPUs (Intel Xeon).", "r²SCAN+SOC single point with band energies (10 atoms, 45 k-points, with a search for the band edges over many further k-points): 62 s on 16 vCPUs (Intel Xeon).", "Together these used 26 vCPU-minutes."]}}